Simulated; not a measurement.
{"fragment": "Al(dmap)(CH3)2", "formula": "AlC7H18NO", "covered_by": "O*, 20 in the cell, or 10.9 a nm²", "abbreviations": {"dmap": "1-dimethylamino-2-propoxide, C5H12NO"}, "face": "θ-CuAl₂(001)", "about": "Part of a network of reactions for the thermal atomic layer deposition of CuAl2 on itself. The slab was cut from the crystal at rev-vdW-DF2's lattice (a = 6.044, c = 4.870 Å), and is 7.1 Å thick, with its lowest 55% of atoms held and Al outermost. In rev-vdW-DF2 it had the lowest surface energy of 29 endings of 9 low-index faces that aren't polar, each in its smallest cell, at chemical potentials midway between those of the film's equilibria with its two neighbouring solids. In rev-vdW-DF2's tests of this slab with Cl, CO and an adatom, a finer k-mesh than the energies' moved an energy of adsorption by up to 0.07 eV (5.8%), a wider cell (where the site was the same) by 0.02 eV (1.8%), and more held layers by 0.10 eV (8.0%), where the percentages are of those energies' mean size. The film is taken to be this form of the crystal, though it may grow in another, or be amorphous.", "method": "Plane-wave PAW DFT in our DFT code. rev-vdW-DF2 made the structures and vibrations, from starts that learned potentials proposed, and r²SCAN+rVV10, optB88-vdW and RPBE are single points on those structures. optB88-vdW is close kin to rev-vdW-DF2, so their agreement shows little. RPBE has no dispersion, so it binds large fragments too weakly, to the slab and to each other. A star marks what is adsorbed. Energies are electronic, with no zero-point energy unless they say so. PET-MAD ran with D3 dispersion. The slab is Al80Cu30, with its lowest 60 atoms held, in a cell of 1.83 nm² by 25 Å, with a dipole correction. Its k-mesh is 2×2 shifted for structures and 3×3 for energies, which are extrapolated from a Gaussian smearing of 0.2 eV. Each energy had a search for lower electronic states. rev-vdW-DF2's also tested for a magnet, and the other methods have spin only where it found one. In a bond or a structure the slab's atoms are marked (s) and the layer's (l), and z is from the slab's highest atom under the layer alone. Atoms count as bonded within 1.22 times the sum of their covalent radii plus 0.1 Å, and hollows of different stacking aren't told apart. Wavenumbers are with the slab held still, so by the reduced mass the stretch of a bond to one of its atoms is too low, by up to about half where that atom is much the lighter. The layer is held still too, so the stretch of a heavy atom's bond to one of its light atoms can be several times too low. The layer's copies are spectators, and whatever the equation names is added to them. Every structure has that same count, which stay whole on the slab but are arranged anew, and its energy is taken against the layer alone, as its own search arranged it, which needn't be the lowest way. What is added can squeeze the spectators into the rest of a small cell, which can cost more than on a wide face at this coverage. Only a metal atom that is added, bare or in a complex, may bond to spectators, and not if one of its ligands is their like. Any other bond to one counts as another species, and so as another step. Whether such a layer would form, or last at a process's temperature, isn't tested here.", "the_layer_alone_in_rev-vdW-DF2": {"copies_by_their_bonds": {"O to 3 Al": 16, "O to 2 Al and 1 Cu": 3, "O to 4 Al": 1}, "copies_under_a_slab_atom": 1, "it_rebuilds_the_face": "It moves atoms of the slab by up to about 1.0 Å."}, "known_errors": ["Against 9 binding energies of H, O and small molecules on Ru, Rh and Ir, derived from measurements, the mean absolute error was 0.33 eV (29% of the mean size) in rev-vdW-DF2, 0.49 (43%) in r²SCAN+rVV10, 0.33 (29%) in optB88-vdW and 0.29 (25%) in RPBE. In rev-vdW-DF2, all of them were too strong. RPBE's error is mostly that of NH₃ and two alkanes, which it binds too weakly or not at all. In rev-vdW-DF2, 7 differences between them of over 0.2 eV (0.61 on average) were 25% off, and 100% had the right sign. So rev-vdW-DF2 missed our pass mark (0.2 eV and 25%, with differences under 50% off and 85% right in sign). Trends between faces are barely tested. No measured case had a halogen, a precursor or a large ligand, or was on Mo or a compound.", "In all 26 whole reactions that were checked against tabulated enthalpies (of metal halides, carbonyls and RuO₄), all four methods put the way from the gaseous precursor to the film too far uphill, by a mean 1.6 to 1.9 eV a molecule (47% to 57% of the mean size). Their spread doesn't show this error, and how it's shared among the steps is unknown.", "That check is of clean faces. Among spectators only two values were checked, water's binding among O on Ru and CO's barrier to burning among O on Rh (with 0.44 of a layer, against the measured 0.5), and the mean absolute error was 0.18 eV (20% of the mean size) in rev-vdW-DF2, 0.33 (37%) in r²SCAN+rVV10, 0.18 (21%) in optB88-vdW and 0.27 (30%) in RPBE. These are too few for a pass.", "A lower arrangement may exist. A fragment that is no step's reactant has seldom had such a start.", "Of 161 random states and tops on covered faces, a search twice as long from another seed found one lower by over 0.1 eV for 29 (18%), by 1.12 eV at most, and only a higher one for 25. It found one for 1 of the 2 that had none.", "In 14 random cases with no spin in the narrower cells, VASP's r²SCAN+rVV10 gave the saddles' heights over their two ends within 0.008 eV of this program's on average (1.0% of their mean size), and 0.04 eV at worst."], "search": "The learned potential PET-MAD relaxed 66 starts, and then 32 changes to the lowest. Some were set aside, as one of the slab's atoms left its site (15 starts); it broke up (3 starts); two spectators came within bonding distance (1 start). Another learned potential relaxed the lowest again. DFT relaxed 3 of the proposed structures.", "reaction": "Al(dmap)(CH3)2(g) → Al(dmap)(CH3)2*", "its_energy_eV": {"covered": {"rev-vdW-DF2": -2.9, "r²SCAN+rVV10": -3.13, "optB88-vdW": -3.24, "RPBE": -1.53, "range": "1.71 eV, 63% of their mean size (0.34 eV without RPBE)", "signs": "agree"}, "clean": {"rev-vdW-DF2": -1.66, "r²SCAN+rVV10": -1.79, "optB88-vdW": -1.77, "RPBE": -0.19}}, "rise_from_the_clean_face_eV": {"rev-vdW-DF2": -1.25, "r²SCAN+rVV10": -1.34, "optB88-vdW": -1.46, "RPBE": -1.34, "range": "0.21 eV, 16% of their mean size (0.21 eV without RPBE)", "signs": "agree"}, "in_rev-vdW-DF2": {"bonded": "Al to 1 Al; O to 1 Al; N to 1 Al; Al to a spectator's O", "bonded_on_the_clean_face": "Al to 3 Al; O to 1 Al; N to 1 Al", "bonds_to_the_slab_Å": {"Al1–Al(s)": [2.77], "O16–Al(s)": [1.85], "N20–Al(s)": [2.02]}, "own_bonds_Å": {"Al1–C2": 1.97, "Al1–C6": 1.97, "C10–C14": 1.53, "Al1–O16": 1.91, "C14–O16": 1.43, "C14–C17": 1.53, "C17–N20": 1.52, "N20–C21": 1.49, "N20–C25": 1.49}, "bader_charge_e": 0.0, "bader_charges_e": {"Al1": 2.38, "C2": -0.71, "C6": -0.71, "C10": 0.02, "C14": 0.53, "O16": -1.41, "C17": 0.25, "N20": -1.11, "C21": 0.28, "C25": 0.27}, "work_function_eV": {"the_layer_alone": 4.35, "with_it": 3.14}, "to_the_nearest_spectators_Å": ["Al1–O(l) 1.85", "H19–O(l) 2.58", "O16–O(l) 2.76"], "structure_Å": "Al1 0.00 0.00 3.00; C2 0.68 1.68 3.75; H3 -0.07 2.48 3.63; H4 1.60 2.03 3.23; H5 0.92 1.62 4.82; C6 -1.53 -0.95 3.78; H7 -1.33 -1.34 4.79; H8 -1.86 -1.80 3.16; H9 -2.40 -0.27 3.88; C10 3.40 -0.96 4.04; H11 4.05 -0.80 3.16; H12 4.01 -1.38 4.86; H13 3.01 0.02 4.35; C14 2.24 -1.89 3.68; H15 1.62 -2.04 4.58; O16 1.40 -1.26 2.70; C17 2.82 -3.23 3.24; H18 3.43 -3.59 4.09; H19 3.51 -3.08 2.39; N20 1.88 -4.36 2.86; C21 0.54 -4.23 3.50; H22 0.64 -4.21 4.60; H23 -0.07 -5.09 3.20; H24 0.05 -3.31 3.16; C25 2.49 -5.65 3.30; H26 3.49 -5.74 2.87; H27 2.53 -5.69 4.40; H28 1.87 -6.48 2.94; Al(s) 1.35 -1.14 0.86; Al(s) 1.73 -4.46 0.85; O(l) 0.00 0.04 1.15; O(l) 4.07 -2.56 -0.08; O(l) 1.00 -2.86 0.48"}, "doubts": ["Some of these results are doubtful; see the notes after them."], "notes_on_the_results": {"doubts": ["Al(dmap)(CH3)2*, with the layer, moves an atom of the slab by about 1.74 Å, so it doesn't simply lie on the face as that was cut."]}, "run_times": ["a search for a fragment's layers with the learned potential PET-MAD (145 atoms): 3,817 s on 16 vCPUs (AMD EPYC).", "anneals by molecular dynamics, and relaxations with a learned potential, and not DFT (130 atoms): 143 s on one shared H100.", "relaxations with a learned potential, and not DFT, 2 runs (130 to 158 atoms): 1 to 2 s each on one shared H100.", "rev-vdW-DF2 relaxation of a slab in our DFT code, 8 runs (130 to 158 atoms): 97 to 301 s each on 16 vCPUs (AMD EPYC, Intel Xeon).", "rev-vdW-DF2 single point on a slab in our DFT code, with a search for lower electronic states, 6 runs (130 to 158 atoms): 37 to 740 s each on 16 vCPUs (AMD EPYC, Intel Xeon).", "a search for a fragment's poses with the learned potential PET-MAD (138 atoms): 1,547 s on 16 vCPUs (AMD EPYC).", "a search for a fragment's poses among spectators with the learned potential PET-MAD (158 atoms): 1,058 s on 16 vCPUs (AMD EPYC).", "r²SCAN+rVV10 single point on a slab in our DFT code, with a search for lower electronic states, 3 runs (130 to 158 atoms): 327 to 664 s each on 16 vCPUs (AMD EPYC, Intel Xeon).", "optB88-vdW single point on a slab in our DFT code, with a search for lower electronic states, 3 runs (130 to 158 atoms): 100 to 217 s each on 16 vCPUs (AMD EPYC, Intel Xeon).", "RPBE single point on a slab in our DFT code, with a search for lower electronic states, 3 runs (130 to 158 atoms): 74 to 106 s each on 16 vCPUs (AMD EPYC, Intel Xeon).", "rev-vdW-DF2 force constants of an adsorbate by finite differences in our DFT code, 5 runs (158 atoms): 580 to 1,820 s each on 16 vCPUs (AMD EPYC, Intel Xeon)."]}